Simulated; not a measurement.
{"formula": "Ca4BiAsN", "space_group": "I4mm", "property": "electric field gradients and quadrupole couplings", "method": {"name": "r²SCAN+rVV10", "program": "dft", "known_error": "In our tests on 74 crystals, 83 quadrupole couplings of various elements lay typically 10% from the measured ones, and within 25% four times in five, though small ones can be far off."}, "notes": ["The gradients are for atoms at rest. Vzz is the tensor's principal value of largest size. A coupling is the size of eQVzz/h, for the isotope's tabulated quadrupole moment Q (Stone, IAEA, INDC(NDS)-0833, 2021, and for Bi arXiv:2503.19488). A site's number counts its element's sites in the structure's order. The gradients are calculated with harder PAW data than usual, which can change the gradients at elements other than Bi by about a tenth.", "Spin–orbit coupling is left out, which can move the gradients at and beside Bi. In our tests it moved some heavy elements' by next to nothing, and Bi's in Bi₂Se₃ by over half."], "structure": {"cell": {"a": 4.706, "c": 15.676}, "sites": [["Ca", "2a", 0, 0, 0], ["Ca", "2a", 0, 0, 0.323], ["Ca", "4b", 0, 0.5, 0.1523], ["Bi", "2a", 0, 0, 0.7999], ["As", "2a", 0, 0, 0.5209], ["N", "2a", 0, 0, 0.1577]], "relaxed_in": "r²SCAN+rVV10", "starting_structure": "a calculated one from the Open Quantum Materials Database"}, "values": {"sites": {"Ca1": {"Vzz_1e21_V_per_m2": -4.24, "asymmetry": 0.0, "isotope": "43Ca", "quadrupole_coupling_size_MHz": 4.18, "highest_NQR_line_MHz": 0.896}, "Ca2": {"Vzz_1e21_V_per_m2": -3.07, "asymmetry": 0.0, "isotope": "43Ca", "quadrupole_coupling_size_MHz": 3.03, "highest_NQR_line_MHz": 0.649}, "Ca3": {"Vzz_1e21_V_per_m2": -8.52, "asymmetry": 0.04, "isotope": "43Ca", "quadrupole_coupling_size_MHz": 8.4, "highest_NQR_line_MHz": 1.8}, "Bi": {"Vzz_1e21_V_per_m2": -12.2, "asymmetry": 0.0, "Vzz_axis": "along c (towards a neighbouring Ca)", "isotope": "209Bi", "quadrupole_coupling_size_MHz": 124, "highest_NQR_line_MHz": 20.7}, "As": {"Vzz_1e21_V_per_m2": -0.4, "asymmetry": 0.0, "isotope": "75As", "quadrupole_coupling_size_MHz": 2.98, "highest_NQR_line_MHz": 1.49}, "N": {"Vzz_1e21_V_per_m2": 1.6, "asymmetry": 0.0, "isotope": "14N", "quadrupole_coupling_size_MHz": 0.79, "highest_NQR_line_MHz": 0.593}}}, "ground_state": {"method": "r²SCAN+rVV10", "program": "dft", "energy_above_hull_meV_per_atom": 96, "magnetic_order": "none"}, "notes_on_the_results": {"notes": ["By Löwdin's projections, Bi's p orbital along the axis of Vzz holds 1.37 electrons, and the two across it 1.34 each on average. These counts move charge from anions to cations, so they compare only between sites with like neighbours, and to about 0.03 electron. In our tests an imbalance of under 0.2 electron followed the gradient poorly.", "At Ca1, Ca2, Ca3, As and N, a coarser mesh of k-points may change the gradient by up to a quarter, or by 0.04 × 10²¹ V/m² where it is small."]}, "run_times": {"this_property": ["r²SCAN+rVV10 single point with electric field gradients, 2 runs (7 atoms, 800 eV cutoff): 17 s (1,125 k-points) and 51 s (2,352 k-points) on 16 vCPUs.", "r²SCAN+rVV10 single point (7 atoms, 512 k-points): 45 s on 4 vCPUs (Intel Xeon).", "Together these used 21 vCPU-minutes."]}}